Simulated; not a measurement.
{"formula": "Co2ZnIn", "space_group": "Pmmm", "property": "magnetic ground state among collinear orders", "method": {"name": "r²SCAN", "program": "dft", "known_error": "On metals of V to Ni other than oxides and halides in our tests, it told rightly whether a magnet has a net moment or is an antiferromagnet in 82 of 96, made strong magnets' net moments 14% too large on average, and gave moments to 13 of 22 that have no magnetic order. Its competing phases and elements may have used any of our builds. Put on one zero, their energies agreed within 0.13 meV per atom in nine of ten, but about one magnetic run in fifty ended in another state."}, "notes": ["The moments are spins alone, and a site's is that within a sphere whose radius is about 0.4 of its atom's shortest bond.", "Moments that are too large can reverse the polarisation's sign, as they do in iron.", "r²SCAN puts the magnetic metals Cr, Fe and Co too low in energy beside many of their compounds, so one that has been made can seem unstable, most of all where that element is among its competing phases.", "In our tests r²SCAN made most magnetic metals' net moments too large, a few by over half. A weak moment can be several times too large, and even a large one may not be real."], "caution": "Some of these results are doubtful; see the notes after them.", "values": {"magnetic_order": "ferromagnetic", "kind_of_order_is_decided_in_this_method": false, "net_moment_μB_per_formula_unit": 3.1, "magnetisation_T": 0.64, "site_moments_μB": {"Co": 1.64, "Zn": -0.04}, "spin_polarisation_at_fermi_level_percent": -22, "list_of_orders_from_another_structure_or_filling": [{"order": "spins opposed in none of the Co–Co pairs at 2.40 Å, half at 3.10 Å and all at 3.35 Å", "energy_meV_per_magnetic_atom": -23}, {"order": "spins opposed in none of the Co–Co pairs at 2.40 Å, half at 3.10 Å and none at 3.35 Å", "energy_meV_per_magnetic_atom": -19.2}, {"order": "spins opposed in none of the Co–Co pairs at 2.40 Å, none at 3.10 Å and all at 3.35 Å", "energy_meV_per_magnetic_atom": -14.7}, {"order": "spins opposed in none of the Co–Co pairs at 2.40 Å, all at 3.10 Å and none at 3.35 Å", "energy_meV_per_magnetic_atom": -3.6}, {"order": "parallel spins", "energy_meV_per_magnetic_atom": 0}, {"order": "spins opposed in all of the Co–Co pairs at 2.40 Å, half at 3.10 Å and all at 3.35 Å", "energy_meV_per_magnetic_atom": 10.5}]}, "structure": {"cell": {"a": 2.879, "b": 3.391, "c": 5.778}, "sites": [["Co", "2q", 0, 0, 0.2246], ["Zn", "1f", 0.5, 0.5, 0], ["In", "1h", 0.5, 0.5, 0.5]], "relaxed_in": "r²SCAN", "starting_structure": "a calculated one from the Alexandria database"}, "ground_state": {"method": "r²SCAN", "program": "dft", "energy_above_hull_meV_per_atom": 180}, "notes_on_the_results": {"notes": ["By their coarse meshes of k-points, the list's energies can be several meV off.", "The polarisation is averaged over about 0.1 eV, and is negative since it favours the minority spin.", "The crystal's relaxation began in space group P4/mmm with 4 atoms in the primitive cell, and didn't keep that symmetry.", "The magnetic order is undecided, since an order that lay near or below parallel spins in rougher runs has no final run on this structure. The values are for the lowest that has one.", "This is the lowest state found from 13 collinear starts. The list's distances and energies, per Co, are from rougher runs with fewer k-points, on the structure to which parallel spins first relaxed. With the two compared states relaxed and with the full k-points, the best other state (spins opposed in all of the pairs at 2.40 Å, half at 3.10 Å and all at 3.35 Å) lies 15.8 meV per Co higher. The list leaves out further states, from +21 up.", "Parallel spins gain 90 meV per Co by a distortion that changes the crystal's symmetry, to which an opposed order led.", "Another order, which lay 19.2 meV per Co below parallel spins in the rougher runs, has no final run on this state's structure. So their lead may be smaller.", "The list is from before parallel spins gained 90 meV per Co, so its differences hold much of that gain, and aren't couplings of the spins."]}}